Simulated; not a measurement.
{"formula": "KGeH2", "space_group": "P1", "property": "effective masses", "method": {"name": "r²SCAN without spin–orbit coupling or phonons, as the bare bands' conductivity masses, averaged over each edge's carriers at 300 K", "program": "The DFT code and BoltzTraP2 26.3.1", "known_error": "In our tests against HSE06 with spin–orbit coupling, r²SCAN's mean masses were 8% off for the electrons of 12 semiconductors and 13% off for the holes of nine, which were mostly too light."}, "notes": ["A carrier's mass is the harmonic mean over directions.", "The distance to the next band is the least at one k-point, among the states within 0.1 eV of the edge.", "Coordinates of k are in the reciprocal axes of the conventional cell.", "The remaining notes are on the crystal's structure and ground state.", "The gap in r²SCAN is typically 20 to 30% too narrow, by our tests."], "values": {"electron_mass_mₑ": 0.46, "electron_masses_by_direction_mₑ": {"at 15° from [011]": 0.24, "at 10° from [01−1]": 0.6, "at 16° from the normal to the bc plane": 1.4}, "electron_density_of_states_mass_mₑ": 0.97, "effective_density_of_conduction_states_at_300_K_per_cm3": 2.4e+19, "conduction_bottom_at": "near k = (−0.06, 0.19, 0.33)", "distance_to_the_next_conduction_band_eV": 0.53, "hole_mass_mₑ": 1.4, "hole_masses_by_direction_mₑ": {"at 11° from [111]": 0.62, "at 16° from a": 3.1, "at 6° from [01−1]": 4.5}, "hole_density_of_states_mass_mₑ": 2.6, "effective_density_of_valence_states_at_300_K_per_cm3": 1e+20, "valence_top_at": "near k = (0.03, 0.13, 0.33)", "distance_to_the_next_valence_band_eV": 0.85}, "structure": {"cell": {"a": 4.814, "b": 5.217, "c": 6.727, "alpha": 99.18, "beta": 108.88, "gamma": 90.72}, "sites": [["K", "1a", 0, 0, 0], ["K", "1a", 0.246, 0.456, 0.5258], ["Ge", "1a", 0.5541, 0.5775, 0.0884], ["Ge", "1a", 0.7266, 0.9152, 0.434], ["H", "1a", 0.3992, 0.9508, 0.4392], ["H", "1a", 0.5045, 0.3253, 0.1815], ["H", "1a", 0.7791, 0.7125, 0.599], ["H", "1a", 0.8828, 0.5083, 0.1014]], "relaxed_in": "r²SCAN", "starting_structure": "a calculated one from the Alexandria database"}, "ground_state": {"method": "r²SCAN", "program": "dft", "energy_above_hull_meV_per_atom": 13, "magnetic_order": "none"}, "run_times": {"this_property": ["r²SCAN single point with band energies, 5 runs (8 atoms, 72 k-points): from 6 s (bands at 182 k-points) to 10 s (bands at 320 k-points) on 16 vCPUs, summing to 40 s.", "r²SCAN single point with band energies (8 atoms, 72 k-points, bands at 2 k-points): 8 s on 4 vCPUs (AMD EPYC).", "BoltzTraP2, band interpolation and Boltzmann transport (8 atoms, 2 bands, 668 irreducible k-points): 12 s on 4 vCPUs (Intel Xeon).", "Together these used 12 vCPU-minutes."]}}